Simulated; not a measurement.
{"formula": "La6Cu6O17", "space_group": "C2/m", "property": "relaxed structure and formation energy", "method": {"name": "r²SCAN", "program": "dft", "known_error": "On oxides and halides in our tests, it missed measured formation enthalpies by 0.07 eV per atom and volumes by 1% on average. Its competing phases and elements may have used any of our builds. Put on one zero, their energies agreed within 0.13 meV per atom in nine of ten, but about one magnetic run in fifty ended in another state."}, "notes": ["The hull is built from a list of measured and predicted phases of these elements, in the same method. Most of those were relaxed by a learned potential and then loosely by DFT, which in a few left the potential's cell as it was.", "In our tests the cohesive energies of 22 transition metals missed by 0.4 eV per atom on average, and a compound carries its elements' errors in proportion.", "The states at the Fermi level are averaged over about 0.1 eV.", "A label such as La1 counts that element's sites, in the structure's order.", "The formation energy is relative to double hcp La, fcc Cu and O₂ molecules.", "The relaxed crystal is itself among the listed phases, one from the Materials Project."], "caution": "Some of these results are doubtful; see the notes after them.", "values": {"formation_energy_eV_per_atom": -2.244, "energy_above_hull_meV_per_atom": 69, "cohesive_energy_eV_per_atom": 5.53, "band_gap_eV": 0.0, "states_at_fermi_level_per_eV_per_atom": 0.14, "unenhanced_sommerfeld_coefficient_mJ_per_K2_per_mol_of_atoms": 0.34, "density_g_per_cm3": 6.03, "volume_Å3_per_atom": 14.11, "magnetic_order": "none", "list_of_orders": [{"order": "spins opposed in 2/3 of the Cu2–Cu2 pairs at 6.74 Å (0.2 μB on Cu)", "energy_meV_per_magnetic_atom": -8.6}, {"order": "no moments", "energy_meV_per_magnetic_atom": 0}], "dimensions_of_bonding": 3, "is_polar": false, "nearest_neighbours_Å": {"Cu–O": 1.82, "La–O": 2.38}, "neighbours": {"La1": "7 O at 2.38 to 2.79 Å", "La2": "8 O at 2.38 to 2.71 Å [distorted LaO₈ cube]", "Cu1, Cu2, Cu3 and Cu4": "4 O at 1.82 to 1.97 Å [CuO₄ square]", "O1 and O3": "2 Cu at 1.90 to 1.97 Å (180° apart) and 2 La at 2.58 to 2.79 Å", "O2": "3 Cu (2 at 1.94 and 1 at 1.95 Å) and 2 La at 2.71 Å", "O4, O5, O6 and O7": "1 Cu at 1.82 to 1.83 Å and 3 La at 2.38 to 2.55 Å"}, "shortest_distances_of_other_pairs_Å": {"La–Cu": 3.23, "Cu–Cu": 3.37, "La–La": 3.89}, "lowest_mixture_of_other_formulas": [{"formula": "LaCuO3", "space_group": "R-3c", "share_of_atoms": 0.517, "formation_energy_eV_per_atom": -2.266, "structure_is_from": "the Materials Project"}, {"formula": "La2CuO4", "space_group": "I4/mmm", "share_of_atoms": 0.241, "formation_energy_eV_per_atom": -2.874, "structure_is_from": "the Materials Project"}, {"formula": "LaCu2O4", "space_group": "C2/c", "share_of_atoms": 0.241, "formation_energy_eV_per_atom": -1.852, "structure_is_from": "the Materials Project"}], "energy_above_that_mixture_meV_per_atom": 69}, "structure": {"cell": {"a": 6.731, "b": 11.681, "c": 10.493, "beta": 97.13}, "sites": [["La", "4i", 0.4564, 0, 0.7606], ["La", "8j", 0.048, 0.1666, 0.26], ["Cu", "2a", 0, 0, 0], ["Cu", "2c", 0, 0, 0.5], ["Cu", "4e", 0.25, 0.25, 0], ["Cu", "4h", 0, 0.3374, 0.5], ["O", "2d", 0, 0.5, 0.5], ["O", "4g", 0, 0.1667, 0], ["O", "4h", 0, 0.1684, 0.5], ["O", "4i", 0.113, 0, 0.6668], ["O", "4i", 0.1884, 0, 0.1418], ["O", "8j", 0.0973, 0.3375, 0.6693], ["O", "8j", 0.1972, 0.3305, 0.1416]], "relaxed_in": "r²SCAN", "before_relaxation": {"source": "a calculated one from the Materials Project", "space_group": "C2/m", "cell": {"a": 6.742, "b": 11.749, "c": 10.525, "beta": 96.18}, "sites": [["La", "4i", 0.4745, 0, 0.7578], ["La", "8j", 0.0282, 0.1665, 0.2601], ["Cu", "2a", 0, 0, 0], ["Cu", "2c", 0, 0, 0.5], ["Cu", "4e", 0.25, 0.25, 0], ["Cu", "4h", 0, 0.3369, 0.5], ["O", "2d", 0, 0.5, 0.5], ["O", "4g", 0, 0.1655, 0], ["O", "4h", 0, 0.1689, 0.5], ["O", "4i", 0.1329, 0, 0.6634], ["O", "4i", 0.1744, 0, 0.1489], ["O", "8j", 0.1176, 0.3378, 0.6667], ["O", "8j", 0.1845, 0.3307, 0.1428]]}}, "notes_on_the_results": {"notes": ["A learned potential took the relaxation's first steps, and DFT finished it. Its relaxation looked for no distortion of lower symmetry, except any that an order of spins or orbitals brings. A separate calculation of its harmonic phonons, in the same method, gave an imaginary mode. That may mean that the crystal would distort at 0 K, but in a metal or a magnet it can also be only an error of that calculation. These values are for the structure as given.", "Through its 7 O, La1 shares edges with 6 La and 2 Cu, and corners with 1 La and 4 Cu. Through its 8 O, La2 shares edges with 6 La and 5 Cu, and corners with 2 La and 1 Cu. Through their 4 O, Cu1 and Cu3 each share edges with 4 La, and corners with 2 La and 4 Cu (Cu–O–Cu 120°). Through their 4 O, Cu2 and Cu4 each share edges with 4 La, and corners with 2 La and 2 Cu (Cu–O–Cu 180°).", "Learned potentials relaxed some other structures of this formula and put them higher, and DFT didn't calculate them, so one may still be lower. The nearest is in space group P312, and is estimated to lie about 15 meV per atom higher.", "This is the lowest state found from 14 collinear starts. The list's distances and energies, per magnetic atom, are from rougher runs with fewer k-points, on the structure relaxed from parallel spins. With the two compared states relaxed and with the full k-points, none of them lies lower. The atoms that count as magnetic here are 1/6 of the Cu.", "By the formula's charges, there are holes on its Cu or its anions, which r²SCAN may spread too far. So the real crystal may have moments or a gap, as most other salts with such holes do in our calculations."]}, "run_times": {"relaxation_and_ground_state": ["The learned potential PET-MAD, first guess at the structure, which DFT may not use (29 atoms): 10 s on 4 vCPUs (AMD EPYC).", "r²SCAN single point, 37 runs: from 11 s (29 atoms, 80 k-points, light settings) to 4.8 min (58 atoms, 120 k-points, spin-polarised) on 16 vCPUs (AMD EPYC), summing to 32 min.", "r²SCAN relaxation (29 atoms, 96 k-points, 5 steps): 30 s on 16 vCPUs (AMD EPYC).", "r²SCAN single point (58 atoms, 48 k-points, spin-polarised, light settings): 4.2 min on 16 vCPUs (AMD EPYC).", "r²SCAN single point with band energies (29 atoms, 120 k-points, bands at 180 k-points): 45 s on 16 vCPUs (AMD EPYC).", "Together these used 9.9 vCPU-hours."]}}